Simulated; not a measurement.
{"formula": "Ag3AsS4", "space_group": "I-42m", "property": "relaxed structure and formation energy", "method": {"name": "r²SCAN", "program": "dft", "known_error": "On compounds other than oxides and halides in our tests, it missed measured formation enthalpies by 0.06 eV per atom and volumes by 1.6% on average. Its competing phases and elements may have used any of our builds. Put on one zero, their energies agreed within 0.13 meV per atom in nine of ten, but about one magnetic run in fifty ended in another state."}, "notes": ["A learned potential took the relaxation's first steps, and DFT finished it. No distortion of lower symmetry was looked for, except any that an order of spins or orbitals brings, so the crystal may be unstable against one.", "The hull is built from a list of measured and predicted phases of these elements, in the same method. Most of those were relaxed by a learned potential and then loosely by DFT, which in a few left the potential's cell as it was.", "In our tests the cohesive energies of 22 transition metals missed by 0.4 eV per atom on average, and a compound carries its elements' errors in proportion.", "A label such as Ag1 counts that element's sites, in the structure's order.", "The formation energy is relative to fcc Ag, black As (not its usual form) and orthorhombic S₈.", "r²SCAN puts Cu's and Ag's filled d levels too high, so such a compound's gap is typically 0.6 to 1.1 eV too narrow, and can close."], "structure": {"cell": {"a": 5.726, "c": 11.098}, "sites": [["Ag", "2a", 0, 0, 0], ["Ag", "4d", 0, 0.5, 0.25], ["As", "2b", 0, 0, 0.5], ["S", "8i", 0.222, 0.222, 0.3851]], "relaxed_in": "r²SCAN", "before_relaxation": {"source": "a calculated one from the Open Quantum Materials Database", "space_group": "I-42m", "cell": {"a": 5.741, "c": 11.319}, "sites": [["Ag", "2a", 0, 0, 0], ["Ag", "4d", 0, 0.5, 0.25], ["As", "2b", 0, 0, 0.5], ["S", "8i", 0.2238, 0.2238, 0.3849]]}}, "values": {"formation_energy_eV_per_atom": -0.141, "energy_above_hull_meV_per_atom": 10, "cohesive_energy_eV_per_atom": 3.05, "band_gap_eV": 0.77, "gap_is_direct": false, "least_direct_gap_eV": 0.8, "density_g_per_cm3": 4.81, "volume_Å3_per_atom": 22.74, "magnetic_order": "none", "dimensions_of_bonding": 3, "is_polar": false, "nearest_neighbours_Å": {"As–S": 2.2, "Ag–S": 2.53}, "neighbours": {"Ag1": "4 S at 2.59 Å [AgS₄ tetrahedron, angles 104 to 121°]", "Ag2": "4 S at 2.53 Å [AgS₄ tetrahedron]", "As": "4 S at 2.20 Å [AsS₄ tetrahedron]", "S": "1 As at 2.20 Å and 3 Ag (2 at 2.53 and 1 at 2.59 Å)"}, "shortest_distances_of_other_pairs_Å": {"Ag–Ag": 3.99}, "lowest_mixture_of_other_formulas": [{"formula": "Ag3AsS3", "space_group": "C2/c", "share_of_atoms": 0.875, "formation_energy_eV_per_atom": -0.17, "structure_is_from": "the Materials Project"}, {"formula": "S", "share_of_atoms": 0.125}], "energy_above_that_mixture_meV_per_atom": 8}, "measured": ["Measured on Ag3AsS4 (Pmn21): volume 22.33 Å³/atom (diffraction)."], "notes_on_the_results": {"notes": ["Through its 4 S, each Ag shares corners with 8 Ag (Ag–S–Ag 102 to 106°) and 4 As. Through its 4 S, As shares corners with 12 Ag.", "The crystal lies 10 meV per atom above another structure of this formula, a measured one (COD 1509825) in space group Pmn2_1. That structure has a formation energy of −0.151 eV per atom and 22.6 Å³ per atom, and is listed with 16 atoms in its primitive cell. On its own mesh of k-points, that structure's gap is 0.8 eV in r²SCAN (a full calculation, which looks between those k-points, may find it up to 1 eV narrower, or closed).", "No moments survive from a start with parallel spins.", "The band gap is indirect, from a point near k = (0.58, 0, 0) to Γ. The least direct gap lies at Γ. Here k is in the reciprocal axes of the conventional cell."]}, "run_times": {"relaxation_and_ground_state": ["The learned potential PET-MAD, first guess at the structure, which DFT may not use (8 atoms): 16 s on 4 vCPUs (AMD EPYC).", "r²SCAN single point, 3 runs (8 atoms): from 8 s (75 k-points, spin-polarised) to 9 s (256 k-points) on 4 vCPUs (AMD EPYC), summing to 25 s.", "r²SCAN relaxation (8 atoms, 5×5×5 k-mesh, 5 steps): 10 s on 4 vCPUs (AMD EPYC).", "r²SCAN single point with band energies, 2 runs (8 atoms, 147 k-points): 7 s (bands at 31 k-points) and 12 s (bands at 70 k-points) on 4 vCPUs (AMD EPYC).", "Together these used 4.7 vCPU-minutes."]}}